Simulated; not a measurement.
{"material": "amorphous SiO₂/largely crystalline HfO₂ with an oxide layer of 75% P and 25% Sr", "family": "dipole layers between amorphous silica and largely crystalline hafnia", "design": {"dopant": "Sr", "codopant": "P", "share": 75}, "added_cations_1e14_per_cm2": {"P": 5.44, "Sr": 1.81}, "method": "Learned potentials made this structure. NEP89 quenched the two films, and PET-MAD relaxed them, and then, with every mass set to 25 u, melted the middle of the stack at 5000 K, held it at 3200 K for 4.5 ps, cooled it to 1400 K in 9 ps and then to 100 K, and relaxed it. r²SCAN at 500 eV (PAW, Γ point, dipole correction) then relaxed it for up to 12 steps, towards 0.12 eV/Å. Atoms tagged 0 stayed where the potentials put them, and those tagged 2 moved as one body. The undoped stacks' and crystalline oxides' values were calculated beforehand in the DFT code, with the same PAW files. A threshold shift is the vacuum step of a blank, which is the same stack with a layer of HfO₂, less this stack's. In trials with P alone, no chain of bonds joined the silica to the hafnia in 3 of 16 cells. The shift of such a cell is that of two separate faces with the oxide between them, and not of a bonded gate stack.", "check_against_measurements": "This method missed its check: for six elements, differences between mean shifts were 0.32 V off, where 0.25 was allowed and predicting no change gives 0.44. That supports a large change's direction, and not its size. The other quantities are unchecked. No measured shift was compared for P. Measured with Sr alone, in other stacks: the most negative of five caps of unknown dose (Kirsch et al., Applied Physics Letters, 2008), whose shifts were 0.25 to 0.6 V in size (Sivasubramani et al., VLSI Symposium 2007).", "limits": "There is no silicon channel, gate metal or fixed charge, and the layer was put at the interface by hand. The potentials have no explicit long-range electrostatics. PET-MAD's energies favour large dipoles more than r²SCAN's do, so it probably exaggerates differences between layers. The slab's free faces can set its gap. The melt's height is fixed by an assumed volume for each oxide, which the added thickness mostly repeats.", "note": "This is one small glass. Its step scatters from glass to glass by 0.6 to 1.2 V, depending on the layer, so only the mean of many is a prediction. A state's shares are as the DFT code divides it among the atoms, and another division would give other shares.", "zero_of_the_shifts": "The blank only adds HfO₂ to HfO₂, which should shift nothing, yet its vacuum step lies 0.26 ± 0.05 V from that of the stack with no layer, for an unknown cause. So the zero of these shifts is unsure by about that much, and those from the blank were mostly more negative than the measured ones.", "threshold_shift_of_all_cells_V": {"mean": -0.526, "standard_error": 0.096, "cells": 126, "mean_from_the_stack_with_no_layer": -0.262}, "r2SCAN": {"vacuum_step_hafnia_less_silica_eV": -1.421, "slab_gap_eV": 3.985, "highest_filled_state_shares": {"Si": 0.0, "O": 0.96, "Hf": 0.01, "Sr": 0.01, "P": 0.02}, "lowest_empty_state_shares": {"Si": 0.0, "O": 0.39, "Hf": 0.61, "Sr": 0.0, "P": 0.0}, "threshold_shift_V": -0.431, "largest_force_left_eV_per_angstrom": 0.096, "dopants": {"P": {"effective_coordination_number": 3.87, "oxygen_bond_angstrom": 1.539, "share_of_its_oxygens_on_Si": 0.0, "share_of_its_oxygens_on_Hf": 0.52}, "Sr": {"effective_coordination_number": 4.64, "oxygen_bond_angstrom": 2.525, "share_of_its_oxygens_on_Si": 0.08, "share_of_its_oxygens_on_Hf": 0.33}}, "Si_O_Si_bridges": 48, "oxygens_on_one_Si": 0, "O_O_bonds": 0}, "structure_from_the_learned_potentials": {"cell_angstrom": [10.5, 10.5, 30.0], "elements": "Si Si Si O O O O O Si O O O O O O O O O Si O Si O O O Si O O O O O Si O Si O O Si Si O Si Si Si O O O Si O O O Si O O Si O Si Si O O O O O O O O Si O O O Si Si O Si Si Hf O O Hf Hf O Hf O O O O O O Hf O Hf O Hf Hf O O Hf Hf O O O O Hf O O Hf O O O O Hf Hf Hf O Hf O O O O O Hf O O O O O Hf O Hf Hf O Hf O O O Hf O Hf O O O O O Hf O O O Sr P P O O O O O Sr O P O O O O O O O O P P O O P O", "tags": "1010001100100101101101001010101101011000111101100110110100011001010110001221222122211212222212121222111211211122111121211121212211112222212111211111111111111111111111111", "positions_angstrom": [[4.951, 8.119, 11.303], [5.356, 6.507, 5.839], [5.489, 1.674, 9.192], [4.18, 5.397, 5.678], [1.628, 4.806, 5.606], [1.114, 8.47, 7.773], [4.604, 2.485, 10.283], [4.789, 3.964, 12.423], [8.049, 5.33, 6.05], [6.78, 2.412, 8.503], [0.078, 1.546, 12.442], [6.089, 2.103, 5.987], [2.906, 4.525, 7.902], [2.868, 2.091, 12.364], [0.042, 10.028, 5.974], [4.292, 3.618, 15.836], [5.014, 6.684, 12.11], [6.75, 5.894, 5.245], [2.936, 5.595, 9.116], [8.015, 9.413, 16.428], [1.043, 8.726, 6.18], [5.488, 7.957, 9.777], [2.514, 9.02, 5.621], [9.442, 9.755, 8.307], [0.361, 1.787, 9.455], [4.476, 9.098, 7.525], [3.385, 8.534, 11.165], [7.927, 3.803, 6.559], [1.821, 10.134, 12.414], [8.487, 1.21, 6.756], [9.685, 4.178, 10.723], [1.642, 1.258, 10.289], [0.017, 8.71, 8.93], [10.464, 5.094, 11.826], [3.513, 2.834, 5.965], [1.602, 1.166, 11.927], [9.14, 1.569, 11.626], [0.571, 7.324, 5.52], [4.574, 1.642, 6.338], [4.758, 7.742, 8.359], [4.39, 2.458, 11.904], [9.516, 1.128, 10.112], [6.122, 0.444, 10.063], [5.414, 1.331, 12.47], [0.358, 5.767, 5.959], [0.261, 3.364, 9.801], [0.881, 9.188, 10.196], [5.62, 6.753, 7.421], [9.351, 6.058, 8.485], [1.594, 5.84, 9.993], [8.856, 5.034, 9.634], [4.083, 9.208, 5.944], [4.09, 5.176, 10.179], [1.312, 5.962, 11.605], [9.804, 0.37, 7.178], [9.672, 7.402, 9.308], [4.896, 7.964, 5.22], [0.142, 5.61, 7.58], [4.504, 1.344, 7.943], [7.908, 0.618, 12.109], [2.632, 5.407, 12.36], [0.369, 1.413, 7.883], [4.37, 0.25, 5.52], [4.15, 5.324, 11.797], [9.456, 5.36, 5.224], [1.127, 7.495, 12.086], [3.315, 7.041, 8.525], [1.814, 8.823, 11.471], [6.36, 0.268, 11.67], [8.207, 6.273, 7.371], [3.06, 4.377, 6.279], [7.349, 2.369, 6.967], [6.527, 7.437, 19.573], [9.845, 5.156, 24.724], [6.348, 7.963, 24.78], [8.093, 10.354, 20.529], [1.098, 9.114, 24.349], [9.847, 10.406, 24.725], [8.095, 3.863, 24.353], [1.842, 3.294, 15.121], [1.097, 7.644, 22.958], [1.095, 5.119, 22.766], [2.845, 5.156, 24.72], [0.574, 2.522, 19.384], [0.899, 8.405, 19.633], [2.847, 1.28, 23.25], [2.173, 0.349, 18.688], [8.099, 9.113, 24.353], [6.344, 2.713, 24.78], [6.346, 1.277, 23.255], [1.096, 3.864, 24.348], [8.094, 2.392, 22.967], [6.356, 1.056, 20.987], [2.847, 6.53, 23.25], [8.154, 4.738, 20.805], [4.605, 10.369, 22.767], [6.394, 3.74, 20.736], [2.848, 7.966, 24.775], [4.602, 5.12, 22.768], [4.597, 3.864, 24.35], [2.702, 3.748, 20.642], [4.714, 6.402, 19.302], [1.236, 10.255, 20.498], [8.097, 7.643, 22.964], [9.859, 6.317, 21.134], [7.762, 1.274, 16.138], [8.096, 5.116, 22.77], [2.917, 7.565, 19.5], [9.859, 7.138, 19.223], [2.858, 2.339, 19.194], [4.599, 7.644, 22.962], [9.844, 1.278, 23.253], [4.32, 8.963, 18.836], [9.785, 3.736, 21.231], [4.1, 6.867, 15.768], [4.595, 1.065, 18.978], [8.096, 10.367, 22.77], [6.214, 2.323, 19.314], [6.346, 5.154, 24.727], [9.894, 0.486, 21.206], [7.159, 0.339, 18.42], [8.457, 2.279, 19.645], [1.095, 10.369, 22.766], [3.643, 10.297, 17.309], [9.85, 7.965, 24.776], [4.55, 10.188, 20.601], [4.6, 9.114, 24.351], [1.094, 2.393, 22.959], [0.887, 4.684, 20.719], [2.783, 6.223, 21.036], [8.439, 8.549, 19.776], [6.232, 9.064, 20.735], [6.348, 6.527, 23.254], [4.597, 2.394, 22.961], [9.846, 6.528, 23.252], [6.347, 10.404, 24.729], [2.848, 10.406, 24.719], [8.042, 5.959, 19.214], [2.845, 2.716, 24.774], [6.391, 6.217, 21.191], [4.543, 4.901, 20.625], [2.831, 1.099, 21.058], [9.847, 2.715, 24.778], [2.911, 9.051, 20.963], [0.471, 4.937, 16.267], [8.132, 2.752, 16.625], [2.955, 2.966, 16.074], [6.76, 7.578, 17.516], [5.648, 10.374, 16.494], [9.828, 0.4, 18.762], [0.485, 5.484, 18.928], [5.889, 9.243, 12.022], [5.849, 5.378, 15.791], [7.723, 7.093, 15.278], [7.961, 7.772, 16.57], [2.372, 3.366, 17.512], [8.714, 3.149, 11.539], [7.003, 3.167, 17.562], [9.513, 2.592, 17.43], [2.777, 8.94, 16.197], [3.205, 1.418, 16.257], [4.604, 3.52, 19.081], [2.422, 6.985, 17.657], [2.728, 7.356, 16.149], [9.766, 1.9, 18.896], [8.395, 3.712, 15.54], [9.313, 7.432, 17.215], [7.069, 0.05, 16.919], [1.578, 6.833, 15.338]]}, "structure_after_r2SCAN": {"cell_angstrom": [10.5, 10.5, 30.0], "elements": "Si Si Si O O O O O Si O O O O O O O O O Si O Si O O O Si O O O O O Si O Si O O Si Si O Si Si Si O O O Si O O O Si O O Si O Si Si O O O O O O O O Si O O O Si Si O Si Si Hf O O Hf Hf O Hf O O O O O O Hf O Hf O Hf Hf O O Hf Hf O O O O Hf O O Hf O O O O Hf Hf Hf O Hf O O O O O Hf O O O O O Hf O Hf Hf O Hf O O O Hf O Hf O O O O O Hf O O O Sr P P O O O O O Sr O P O O O O O O O O P P O O P O", "tags": "1010001100100101101101001010101101011000111101100110110100011001010110001221222122211212222212121222111211211122111121211121212211112222212111211111111111111111111111111", "positions_angstrom": [[4.936, 8.129, 11.299], [5.356, 6.507, 5.839], [5.49, 1.678, 9.178], [4.18, 5.397, 5.678], [1.628, 4.806, 5.606], [1.114, 8.47, 7.773], [4.596, 2.507, 10.244], [4.798, 3.95, 12.41], [8.049, 5.33, 6.05], [6.78, 2.412, 8.503], [0.006, 1.552, 12.44], [6.089, 2.103, 5.987], [2.906, 4.525, 7.902], [2.837, 2.137, 12.299], [0.042, 10.028, 5.974], [4.035, 2.027, 15.307], [5.007, 6.696, 12.096], [6.75, 5.894, 5.245], [2.938, 5.593, 9.115], [7.768, 7.713, 15.837], [1.043, 8.726, 6.18], [5.482, 7.974, 9.777], [2.514, 9.02, 5.621], [9.442, 9.755, 8.307], [0.341, 1.772, 9.466], [4.476, 9.098, 7.525], [3.374, 8.548, 11.161], [7.927, 3.803, 6.559], [1.795, 10.121, 12.439], [8.487, 1.21, 6.756], [9.667, 4.174, 10.711], [1.58, 1.225, 10.342], [0.017, 8.71, 8.93], [10.459, 5.079, 11.808], [3.513, 2.834, 5.965], [1.554, 1.164, 12.0], [9.089, 1.574, 11.604], [0.571, 7.324, 5.52], [4.574, 1.642, 6.338], [4.758, 7.742, 8.359], [4.35, 2.456, 11.844], [9.47, 1.133, 10.094], [6.083, 0.442, 10.061], [5.391, 1.362, 12.455], [0.358, 5.767, 5.959], [0.243, 3.353, 9.8], [0.869, 9.172, 10.206], [5.62, 6.753, 7.421], [9.351, 6.058, 8.485], [1.597, 5.841, 9.993], [8.843, 5.031, 9.623], [4.083, 9.208, 5.944], [4.108, 5.171, 10.166], [1.308, 5.947, 11.607], [9.804, 0.37, 7.178], [9.67, 7.402, 9.304], [4.896, 7.964, 5.22], [0.142, 5.61, 7.58], [4.504, 1.344, 7.943], [7.867, 0.619, 12.091], [2.646, 5.381, 12.318], [0.369, 1.413, 7.883], [4.37, 0.25, 5.52], [4.164, 5.337, 11.781], [9.456, 5.36, 5.224], [1.145, 7.479, 12.102], [3.315, 7.041, 8.525], [1.802, 8.823, 11.48], [6.328, 0.272, 11.664], [8.207, 6.273, 7.371], [3.06, 4.377, 6.279], [7.349, 2.369, 6.967], [6.211, 5.713, 18.984], [9.548, 3.401, 24.158], [6.051, 6.208, 24.214], [7.798, 8.623, 19.979], [0.801, 7.359, 23.783], [9.55, 8.651, 24.159], [7.798, 2.108, 23.787], [1.611, 1.538, 14.641], [0.8, 5.889, 22.392], [0.798, 3.364, 22.2], [2.548, 3.401, 24.154], [0.31, 0.756, 18.79], [0.61, 6.669, 19.079], [2.55, -0.475, 22.684], [1.926, -1.432, 18.147], [7.801, 7.358, 23.787], [6.046, 0.958, 24.214], [6.048, -0.478, 22.689], [0.799, 2.109, 23.782], [7.797, 0.637, 22.401], [6.068, -0.684, 20.442], [2.55, 4.775, 22.684], [7.857, 3.051, 20.237], [4.308, 8.614, 22.201], [6.128, 2.007, 20.157], [2.55, 6.211, 24.209], [4.305, 3.365, 22.202], [4.3, 2.108, 23.784], [2.41, 1.998, 20.026], [4.409, 4.656, 18.753], [0.949, 8.517, 19.92], [7.8, 5.888, 22.398], [9.552, 4.595, 20.566], [7.475, -0.423, 15.552], [7.798, 3.362, 22.204], [2.612, 5.817, 18.937], [9.559, 5.431, 18.666], [2.577, 0.599, 18.548], [4.302, 5.889, 22.396], [9.547, -0.478, 22.687], [4.044, 7.212, 18.264], [9.477, 2.014, 20.586], [3.816, 5.236, 15.115], [4.341, -0.697, 18.45], [7.799, 8.612, 22.204], [5.943, 0.573, 18.76], [6.049, 3.399, 24.161], [9.605, -1.266, 20.635], [6.879, -1.403, 17.827], [8.195, 0.414, 19.08], [0.798, 8.614, 22.2], [3.421, 8.558, 16.789], [9.552, 6.21, 24.21], [4.253, 8.45, 20.056], [4.303, 7.359, 23.785], [0.797, 0.638, 22.393], [0.611, 2.953, 20.14], [2.474, 4.466, 20.47], [8.143, 6.833, 19.208], [5.93, 7.324, 20.165], [6.051, 4.772, 22.688], [4.3, 0.639, 22.395], [9.549, 4.774, 22.686], [6.05, 8.649, 24.163], [2.551, 8.651, 24.153], [7.746, 4.256, 18.633], [2.547, 0.961, 24.208], [6.106, 4.496, 20.617], [4.247, 3.139, 20.046], [2.536, -0.639, 20.486], [9.55, 0.96, 24.212], [2.63, 7.29, 20.392], [0.217, 3.295, 15.762], [7.859, 1.043, 16.078], [2.724, 1.388, 15.645], [6.495, 5.892, 16.923], [5.385, 8.656, 15.885], [9.635, -1.384, 18.151], [0.232, 3.806, 18.363], [5.856, 9.257, 12.039], [5.603, 3.753, 14.937], [7.484, 5.423, 14.676], [7.701, 6.075, 15.985], [2.089, 1.91, 17.006], [8.675, 3.157, 11.521], [6.745, 1.432, 17.034], [9.237, 0.842, 16.874], [2.514, 7.301, 15.594], [3.014, -0.11, 16.075], [4.332, 1.757, 18.515], [2.179, 5.328, 17.047], [2.456, 5.715, 15.542], [9.51, 0.105, 18.312], [8.126, 2.023, 15.009], [9.036, 5.708, 16.646], [6.806, -1.665, 16.325], [1.271, 5.201, 14.773]]}, "run_times": ["melt and quench of 2 cells with the learned potential PET-MAD, 64 runs (169 atoms): 3,320 to 8,867 s each on 4 vCPUs (AMD EPYC).", "r²SCAN relaxation, 127 runs (169 atoms): 142 to 1,340 s each on 16 vCPUs (AMD EPYC, Intel Xeon).", "HSE06 single point, 4 runs (169 atoms): 420 to 1,516 s each on 16 vCPUs (AMD EPYC, Intel Xeon)."]}